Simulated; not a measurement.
{"formula": "Tb2Co7B3", "space_group": "P6/mmm", "property": "magnetic moments under pressure", "method": {"name": "r²SCAN, from cells of slightly less and more volume with the shape and atoms relaxed, at 0 K", "program": "our DFT code", "known_error": "In our tests of r²SCAN on three strongly magnetic metals, the net moment's fall with pressure was within 12% of the measured one in two of them, but three times too small in YFe₂, and in 29 crystals whose d ln m/d ln V was 1 or more, another meta-GGA found no magnetic order in half, and typically differed by a factor of two in the rest; none of those tests used our PAW files with 4f in the core."}, "notes": ["The remaining notes are on the crystal's structure and ground state.", "Tb is calculated as trivalent, with its 4f electrons held in the core, so their moment and levels are left out. Its PAW file is pslibrary's, regenerated with an added f projector that was set by agreement with VASP.", "r²SCAN puts the magnetic metals Cr, Fe and Co too low in energy beside many of their compounds, so one that has been made can seem unstable, most of all where that element is among its competing phases.", "r²SCAN can give a metal moments that are too large, or that the real one lacks, and can choose the wrong order."], "caution": "Some of these results are doubtful; see the notes after them.", "structure": {"cell": {"a": 5.035, "c": 12.586}, "sites": [["Tb", "1a", 0, 0, 0], ["Tb", "1b", 0, 0, 0.5], ["Tb", "2e", 0, 0, 0.2637], ["Co", "2c", "1/3", "2/3", 0], ["Co", "6i", 0.5, 0, 0.1535], ["Co", "6i", 0.5, 0, 0.3851], ["B", "2d", "1/3", "2/3", 0.5], ["B", "4h", "1/3", "2/3", 0.2707]], "relaxed_in": "r²SCAN", "starting_structure": "a calculated one from the Materials Project"}, "values": {"log_moment_slope_with_log_volume": 1.15, "hydrostatic_bulk_modulus_GPa": 191}, "ground_state": {"method": "r²SCAN", "program": "our DFT code", "energy_above_hull_meV_per_atom": 38, "magnetic_order_without_4f_moments": "ferromagnetic"}, "notes_on_the_results": {"notes": ["With 2% less and more volume (steps of 0.02 in ln V), and the shape and atoms relaxed, in the same magnetic order, the pressure changes by +3.98 and −3.66 GPa, which is a bulk modulus of 191 GPa. Each 1% of volume changes a by 0.33% and c by 0.34%.", "The integral of the spin density's size, which is 0.66 μB per atom, changes by −2.39% when squeezed and by +2.19% when stretched, so d ln m/d ln V is 1.15. The net moment changes by −0.095 and +0.078 μB per formula unit.", "Its elastic constants didn't settle whether the structure is mechanically stable, and these results are for it with its symmetry kept."]}, "run_times": {"this_property": ["Our DFT code, r²SCAN relaxation in a fixed cell, 7 runs (24 atoms, 400 k-points, spin-polarised): from 69 s (1 step) to 4.0 min (5 steps) on 16 vCPUs, summing to 20 min."]}}